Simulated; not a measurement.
{"formula": "Ag2HgAuI6", "space_group": "P1", "property": "Bader charges", "method": {"name": "r²SCAN+rVV10, with Bader's analysis of the density", "program": "our DFT code", "known_error": "In our tests on over 100 crystals, our DFT code's and VASP's mean charges of an element differed by 0.01 e in the median, and by about 0.3 e at most, in perchlorates, where our DFT code's match a calculation with all the electrons."}, "notes": ["Sites are numbered by element in the order of the structure's list, and are given only where an element's atoms differ by 0.05 e or more.", "A Bader charge is not an oxidation state: in a salt it's usually smaller, and in an alloy it also counts how the atoms share the space.", "Our own script averages the atoms' charges, and gives any maximum of the density on a bond between two like atoms of a non-metal or metalloid to those atoms.", "The values leave out spin–orbit coupling.", "The remaining notes are on the crystal's structure and ground state.", "r²SCAN+rVV10 can choose the wrong magnetic order, or give one to a crystal that really has none."], "caution": "The crystal's structure or ground state is in some doubt; see the notes after the results.", "structure": {"cell": {"a": 7.484, "b": 7.454, "c": 7.285, "alpha": 72.34, "beta": 66.71, "gamma": 72.79}, "sites": [["Ag", "1a", 0, 0, 0], ["Ag", "1a", 0.4112, 0.428, 0.6978], ["Hg", "1a", 0.5841, 0.8249, 0.8611], ["Au", "1a", 0.1457, 0.3732, 0.2875], ["I", "1a", 0.0394, 0.6198, -0.0509], ["I", "1a", 0.2725, 0.1425, 0.6274], ["I", "1a", 0.3634, 0.617, 0.2637], ["I", "1a", 0.5873, 0.1246, 0.0003], ["I", "1a", 0.7222, 0.6305, 0.5608], ["I", "1a", 0.9191, 0.1257, 0.3515]], "relaxed_in": "r²SCAN+rVV10", "starting_structure": "a calculated one from the Alexandria database"}, "values": {"mean_charges_e": {"Ag": 0.36, "Hg": 0.43, "Au": 0.15, "I": -0.22}, "charges_of_unlike_sites_e": {"I1": -0.24, "I2": -0.24, "I3": -0.2, "I4": -0.22, "I5": -0.18, "I6": -0.22}, "mean_basin_volumes_Å3": {"Ag": 23.1, "Hg": 26.1, "Au": 23.6, "I": 42.1}}, "ground_state": {"method": "r²SCAN+rVV10", "program": "our DFT code", "energy_above_hull_meV_per_atom": 58, "magnetic_order": "antiferromagnetic"}, "notes_on_the_results": {"notes": ["The remaining notes are on the crystal's structure and ground state.", "The crystal's relaxation moved far from the starting structure.", "The ground state's band edges weren't searched for again with spin–orbit coupling, so its gap with that may be too wide.", "In r²SCAN+rVV10, a gap as narrow as this crystal's is often half the real one, or less."]}, "run_times": {"this_property": ["Our DFT code, r²SCAN+rVV10 single point with Bader charges (20 atoms, 147 k-points, spin-polarised): 9.8 min on 16 vCPUs (Intel Xeon)."]}}